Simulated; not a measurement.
{"defect": "interstitial O", "place": "8.6 Å from the electrode's outer plane at interface 2, in the amorphous SiO₂", "stack": "amorphous SiO₂ between W(110) electrodes with 1.8 more O per nm²", "series": ["Interstitial O, in a stack of amorphous SiO₂ between W(110) electrodes with 1.8 more O per nm², by its depth", "Interstitials in the middle of the oxide, in a stack of amorphous SiO₂ between W(110) electrodes with 1.8 more O per nm², by the element", "Interstitial O in the middle of the oxide, for amorphous SiO₂ between electrodes, by the electrode"], "model": "The clean cell has 210 atoms and an area of 114 Å², with sides of 10.4 and 11.0 Å. It repeats the electrode and the oxide with no vacuum, so it's a shorted capacitor with two interfaces, whose outer planes of metal are 19.6 Å apart. The electrode is 5 atomic planes of bcc W(110). It has r²SCAN's lattice. The oxide has 2 O atoms beyond its formula for each interface. The learned potential PET-MAD melted the oxide and cooled it over 19 ps to its bulk's density, with springs that kept the electrode whole, the silica fully bonded and the layers from mixing. r²SCAN took the lowest of 2 such stacks, tried 28 local disturbances on it (none of the last round lowered it by over 0.06 eV), and relaxed its atoms and period. It is one model, and a real interface has many structures. A barrier comes from a straight line through the oxide's inner potentials, extended towards the metal, though in a glass they can bend. ", "method": "Plane-wave PAW DFT, with waves that fade out about a cutoff of 510 eV and end at 561, a shifted 2×2×1 k-mesh and 0.2 eV of Gaussian smearing, extrapolated to none. The meta-GGA r²SCAN and the screened hybrid HSE06 each relaxed all the atoms, and the meta-GGA LAK is a single point on r²SCAN's structures. Each functional's last run had a search for lower electronic states, and a free spin unless a note says otherwise. A hybrid gives the oxide the widest gap of these, and is the least suited to the metal. The learned potential PET-MAD relaxed 61 starts at this site. r²SCAN relaxed 7 of the resulting forms, and then the lowest with its ions moved as for a higher and a lower charge. HSE06 began from r²SCAN's lowest, from any near rival of another charge, and with those moves if a level lay near the Fermi level. Before r²SCAN's lowest form was chosen, another learned potential relaxed 64 distortions of the best so far, and r²SCAN relaxed 3 of the new forms that it gave. The lattice is the clean stack's. Every formation energy includes r²SCAN's step to a 4×4×1 mesh, which is +0.00 eV. The oxide's band edges are its bulk's in the same functional, lined up by the potential at its inner atoms. A glass's lie in the tails of its bands. The cell is neutral, so any charge on the defect comes from the electrodes, whose Fermi level sets it. Every value is for this cell's 8.8 × 10¹³ defects per cm², with no correction to a lone defect. Inside the oxide that density favours smaller charges, lowers a positive defect's levels and raises a negative one's. No value has vibrations or temperature.", "known_errors": "Against 10 measured barriers for electrons, in stacks with stoichiometric interfaces, HSE06 was 1.34 eV off on average (42% of their size), mostly too low. That failed our check, as it did no better between like cases than predicting no change. Against 8 measured barriers for electrons, in stacks with oxidised interfaces, HSE06 was 0.80 eV off on average (25% of their size), mostly too low. That failed our check, as it did no better between like cases than predicting no change. A defect's shift of the barrier had the measured sign in 9 of 9 cases in HSE06, as a median over sites, though 7 of those medians were under 0.1 eV. No formation energy or size of a shift was checked. Where this model's barriers differ from a real gate's, a defect inside the oxide can take another charge there, and its energy differs by about its charge times that. In r²SCAN, doubling the cell's area (at one k-point) lowered the formation energies of charged defects inside the oxide by 0.07 to 0.21 eV in HfO₂ (four cases, averaging 3.5% of their mean size) and by 0.4 to 0.5 eV in SiO₂ (three, 23%). It moved two in amorphous Al₂O₃ by −0.1 and +0.7 eV, the second of which had rebuilt the small cell's glass, and two at an interface by up to 0.06 eV. A harder search, from other random starts, agreed within 0.02 eV in 22 of 23 sampled cases, and lowered one O vacancy in a glass by 1.4 eV (23%). Both used only PET-MAD. Further starts from another learned potential lowered 5 of 50 cases by over 0.1 eV, by a median of 0.4 eV (19%) and up to 4.8, and the method says whether this case had those. No search annealed, so a lower form can still be missed, above all in a glass.", "notes": ["By a continuum model that is good to about a factor of two, with a charge of −1 its periodic copies raise the formation energy by roughly 0.3 eV, against a lone defect's between the same electrodes.", "Only places within 3 to 4 Å of one void were tried, and in a glass a search from 1 Å away has ended half an eV apart.", "In LAK the program warned that some Bader basins are unstable, as they can be in a metal, so those atoms' charges are less sure."], "conventions": "A formation energy exchanges atoms with O₂ molecules. Edges and peaks count from the Fermi level, and the near atoms' places from the defect, with z rising through the oxide from interface 1 to 2. The barrier runs from the Fermi level to the oxide's conduction edge, and HSE06's is for its own relaxed stack. The bands' shift fades towards a far electrode because the two are shorted. A peak is one in the density of Kohn–Sham states on the oxide's atoms near the defect, between −5 and +2.8 eV, and isn't a charge transition level. An orbital of both spins that lay wholly on those atoms would count as two states. The defect's charge state counts from the clean site, and is inferred from the count of electrons, the spin and the electrode's gain of Bader electrons, where those agree. Other charge states are given if they were found within 0.7 eV in r²SCAN, or 0.35 in HSE06. The electrode's gain is a tenth to four fifths of the charge, since the oxide's polarisation offsets part of it, and its outer layer can take part.", "formation_energy_eV": {"HSE06": 1.12, "LAK": 0.66, "r²SCAN": 0.79}, "inferred_charge_state": {"HSE06": "−1", "LAK": "−1", "r²SCAN": "−1"}, "other_charge_states_found_eV_higher": {"HSE06": {"0": 0.34}, "LAK": {"0": 0.65}, "r²SCAN": {"0": 0.59}}, "electron_barrier_of_the_clean_interface_eV": {"HSE06": 2.84, "LAK": 2.33, "r²SCAN": 2.57}, "agreement_of_the_functionals": {"formation_energy": "the same sign in all, with a spread of 0.46 eV, or 54% of its mean size"}, "relaxed_structure": {"HSE06": {"bonds_angstrom": {"O211": {"Si196": 1.57, "Si119": 1.73}}, "broken_bonds_angstrom": {"O160–Si196": 3.25}, "largest_move_of_a_host_atom_angstrom": {"within 5 Å": 1.61, "beyond": 0.47}, "near_atoms_angstrom": {"O211": [0.0, 0.0, 0.0], "Si196": [1.55, 0.21, 0.19], "Si119": [-1.37, -1.02, 0.28], "O160": [-1.0, -0.83, 1.9], "O170": [-0.79, -2.08, -0.9], "O181": [-2.48, 0.05, -0.35], "O87": [1.76, 1.36, 1.31], "O81": [2.16, 0.67, -1.27], "O98": [2.48, -1.02, 0.76], "O106": [1.06, -1.22, -2.68], "Si103": [-0.31, -2.01, -2.4], "O91": [-2.5, -2.22, 0.8], "Si159": [2.25, -0.17, -2.66], "Si137": [1.47, 2.91, 1.49], "O134": [0.02, 3.24, 2.12], "O156": [-1.51, -1.38, -3.31], "O112": [1.63, 3.59, 0.03]}}, "r²SCAN": {"bonds_angstrom": {"O211": {"Si196": 1.58, "Si119": 1.74}}, "broken_bonds_angstrom": {"O160–Si196": 3.2}, "largest_move_of_a_host_atom_angstrom": {"within 5 Å": 1.55, "beyond": 0.54}}}, "other_minima_without_the_electronic_search": {"HSE06": [{"eV_higher": 0.34, "bonded_to": "one O and one Si"}], "r²SCAN": [{"eV_higher": 0.2, "bonded_to": "two Si", "spin_in_the_oxide_muB": 1.0}, {"eV_higher": 0.36, "bonded_to": "two Si", "spin_in_the_oxide_muB": 1.0}, {"eV_higher": 0.59, "bonded_to": "two Si", "spin_in_the_oxide_muB": 1.0}, {"eV_higher": 0.72, "bonded_to": "one O and one Si"}, {"eV_higher": 0.89, "bonded_to": "one O and one Si"}]}, "electrons": {"HSE06": {"oxide_edges_nearest_the_defect_in_the_clean_stack_eV": {"valence": -4.66, "conduction": 2.81}, "those_edges_as_the_layer_of_defects_shifts_them_eV": {"valence": -3.44, "conduction": 4.03}, "peaks_that_it_adds_in_that_gap": [{"eV": -3.23, "state": "filled", "states_on_the_near_atoms": 3.0, "mostly_on": ["O91", "O181", "O211", "O170"]}, {"eV": -2.66, "state": "filled", "states_on_the_near_atoms": 4.6, "mostly_on": ["O211", "O160", "O91", "O170"]}, {"eV": 2.12, "state": "empty", "states_on_the_near_atoms": 1.0, "mostly_on": ["O160"]}], "bader_electrons_gained_by_the_electrode": -0.4, "bader_charges": {"O211": -1.62, "Si196": 3.33, "Si119": 3.35}, "their_changes_from_the_clean_stack": {"Si196": -0.01, "Si119": 0.0}, "spin_on_the_near_atoms_muB": 0.99, "shift_of_the_oxide's_bands_eV_by_distance_from_that_interface": {"4 Å": 0.5, "7 Å": 0.92, "10 Å": 1.23, "13 Å": 0.7, "16 Å": 0.27}}, "LAK": {"oxide_edges_nearest_the_defect_in_the_clean_stack_eV": {"valence": -3.91, "conduction": 2.31}, "those_edges_as_the_layer_of_defects_shifts_them_eV": {"valence": -2.72, "conduction": 3.5}, "peaks_that_it_adds_in_that_gap": [{"eV": -2.52, "state": "filled", "states_on_the_near_atoms": 2.8, "mostly_on": ["O91", "O181", "O211", "O170"]}, {"eV": -2.03, "state": "filled", "states_on_the_near_atoms": 3.6, "mostly_on": ["O211", "O160", "O91", "O170"]}, {"eV": 1.47, "state": "empty", "states_on_the_near_atoms": 1.0, "mostly_on": ["O160"]}], "bader_electrons_gained_by_the_electrode": -0.38, "bader_charges": {"O211": -1.63, "Si196": 3.38, "Si119": 3.39}, "their_changes_from_the_clean_stack": {"Si196": -0.01, "Si119": 0.0}, "spin_on_the_near_atoms_muB": 0.99, "shift_of_the_oxide's_bands_eV_by_distance_from_that_interface": {"4 Å": 0.48, "7 Å": 0.89, "10 Å": 1.2, "13 Å": 0.69, "16 Å": 0.25}}, "r²SCAN": {"oxide_edges_nearest_the_defect_in_the_clean_stack_eV": {"valence": -3.82, "conduction": 2.54}, "those_edges_as_the_layer_of_defects_shifts_them_eV": {"valence": -2.63, "conduction": 3.74}, "peaks_that_it_adds_in_that_gap": [{"eV": -2.43, "state": "filled", "states_on_the_near_atoms": 2.9, "mostly_on": ["O91", "O181", "O211", "O170"]}, {"eV": -1.85, "state": "filled", "states_on_the_near_atoms": 4.6, "mostly_on": ["O211", "O160", "O91", "O170"]}, {"eV": 1.33, "state": "empty", "states_on_the_near_atoms": 1.0, "mostly_on": ["O160", "O211"]}], "bader_electrons_gained_by_the_electrode": -0.38, "bader_charges": {"O211": -1.61, "Si196": 3.35, "Si119": 3.37}, "their_changes_from_the_clean_stack": {"Si196": -0.01, "Si119": 0.0}, "spin_on_the_near_atoms_muB": 0.99, "shift_of_the_oxide's_bands_eV_by_distance_from_that_interface": {"4 Å": 0.48, "7 Å": 0.89, "10 Å": 1.2, "13 Å": 0.69, "16 Å": 0.25}}}, "run_times": ["search of the defect's forms with the learned potential PET-MAD, 2 runs (211 atoms): 325 to 329 s each on 16 vCPUs (AMD EPYC).", "relaxation with r²SCAN (210 atoms): 64 s on 16 vCPUs (AMD EPYC).", "single point with r²SCAN, 2 runs (210 atoms): 213 to 313 s each on 32 vCPUs (AMD EPYC).", "relaxation with r²SCAN, 9 runs (211 atoms): 271 to 3,890 s each on 32 vCPUs (AMD EPYC, AMD EPYC 9755, Intel Xeon).", "relaxations with a learned potential, and not DFT (211 atoms): 11 s on one shared H100.", "relaxation with r²SCAN, 4 runs (210 to 211 atoms): 22 to 34 s each on one H100.", "single point with r²SCAN, 3 runs (211 atoms): 25 to 35 s each on one H100.", "single point with HSE06, 2 runs (210 atoms): 118 to 126 s each on one H200.", "relaxation with HSE06 (210 atoms): 37 s on one H200.", "relaxation with HSE06, 4 runs (210 to 211 atoms): 44 to 90 s each on one H100.", "single point with HSE06, 2 runs (211 atoms): 129 to 150 s each on one H100.", "single point with LAK (210 atoms): 445 s on 32 vCPUs (AMD EPYC).", "single point with LAK, 2 runs (211 atoms): 32 to 45 s each on one H100."]}